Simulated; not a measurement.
{"series": "on bare Re(0001): HY dissociates at a bond to H", "what_changes": "the molecule HY", "about": "These values are gathered from the members' own records, and the series may have further members that aren't given here. A pair of members is compared in the methods that have both. The methods disagree on it if two put it in opposite orders, each by more than any stated margin, and it's otherwise too close to tell if one is within that margin. Signs are counted likewise. A percentage is null where the mean size is within the margin. Agreement between methods doesn't show that they're right.", "quantities": [{"quantity": "the barrier from the lowest earlier minimum on the surface to the saddle, in eV", "methods_and_checks": ["Plane-wave PAW DFT on slabs in the DFT code, with no zero-point terms. A learned potential proposed the structures, r²SCAN+rVV10 converged them, and any other method is a single point on those. This sort of step missed our check against measurements. Against 10 barriers from the gas to the dissociation of H₂, CH₄ and NH₃ on elemental metals, derived from experiments, r²SCAN+rVV10 was off by 0.34 eV on average (55% of their mean size), and too low in 9. Of 24 differences over 0.3 eV between those cases, r²SCAN+rVV10 had the right sign in 24, and was off by 0.26 eV (35%) on average. Most of the references are for a rigid face, where ours relaxes. That of H₂ on Ru is on the way in from the gas, where ours is a later saddle. No precursor was checked. RPBE has no dispersion term, so can put a state that dispersion binds, as it does a large adsorbed molecule, far too high. The methods' agreement is therefore also counted without it."], "members": [{"member": "H₂", "r²SCAN+rVV10": 0.06, "rev-vdW-DF2": 0.08, "RPBE": 0.07}, {"member": "H₂O", "r²SCAN+rVV10": 0.78, "rev-vdW-DF2": 0.73, "RPBE": 0.79}, {"member": "NH₃", "r²SCAN+rVV10": 1.17, "rev-vdW-DF2": 1.16, "RPBE": 1.28}, {"member": "N₂H₄", "r²SCAN+rVV10": 0.85, "rev-vdW-DF2": 0.82, "RPBE": 0.86}], "agreement": {"margin": 0.03, "all methods but RPBE": {"on_each_member's_sign": {"agree": 4, "disagree": 0}, "on_each_pair's_order": {"agree": 6, "disagree": 0}}, "all methods": {"on_each_member's_sign": {"agree": 4, "disagree": 0}, "on_each_pair's_order": {"agree": 6, "disagree": 0}}, "rev-vdW-DF2 against r²SCAN+rVV10": {"on_each_member's_sign": {"agree": 4, "disagree": 0}, "on_each_pair's_order": {"agree": 6, "disagree": 0}, "mean_difference": -0.0175, "mean_absolute_difference_as_percent_of_the_mean_size": 3.8, "mean_absolute_difference_in_changes_between_members_as_percent_of_their_mean_size": 6.8}, "RPBE against r²SCAN+rVV10": {"on_each_member's_sign": {"agree": 4, "disagree": 0}, "on_each_pair's_order": {"agree": 6, "disagree": 0}, "mean_difference": 0.035, "mean_absolute_difference_as_percent_of_the_mean_size": 4.9, "mean_absolute_difference_in_changes_between_members_as_percent_of_their_mean_size": 8.8}}}, {"quantity": "the largest rise on the whole way from the reactants to the products, any desorption included, in eV", "methods_and_checks": ["Plane-wave PAW DFT on slabs in the DFT code, with no zero-point terms. A learned potential proposed the structures, r²SCAN+rVV10 converged them, and any other method is a single point on those. This sort of step missed our check against measurements. Against 10 barriers from the gas to the dissociation of H₂, CH₄ and NH₃ on elemental metals, derived from experiments, r²SCAN+rVV10 was off by 0.34 eV on average (55% of their mean size), and too low in 9. Of 24 differences over 0.3 eV between those cases, r²SCAN+rVV10 had the right sign in 24, and was off by 0.26 eV (35%) on average. Most of the references are for a rigid face, where ours relaxes. That of H₂ on Ru is on the way in from the gas, where ours is a later saddle. No precursor was checked. RPBE has no dispersion term, so can put a state that dispersion binds, as it does a large adsorbed molecule, far too high. The methods' agreement is therefore also counted without it."], "members": [{"member": "H₂", "r²SCAN+rVV10": 0.06, "rev-vdW-DF2": 0.08, "RPBE": 0.07}, {"member": "H₂O", "r²SCAN+rVV10": 0.78, "rev-vdW-DF2": 0.73, "RPBE": 0.79}, {"member": "NH₃", "r²SCAN+rVV10": 1.17, "rev-vdW-DF2": 1.16, "RPBE": 1.28}, {"member": "N₂H₄", "r²SCAN+rVV10": 0.85, "rev-vdW-DF2": 0.82, "RPBE": 0.86}], "agreement": {"margin": 0.03, "all methods but RPBE": {"on_each_member's_sign": {"agree": 4, "disagree": 0}, "on_each_pair's_order": {"agree": 6, "disagree": 0}}, "all methods": {"on_each_member's_sign": {"agree": 4, "disagree": 0}, "on_each_pair's_order": {"agree": 6, "disagree": 0}}, "rev-vdW-DF2 against r²SCAN+rVV10": {"on_each_member's_sign": {"agree": 4, "disagree": 0}, "on_each_pair's_order": {"agree": 6, "disagree": 0}, "mean_difference": -0.0175, "mean_absolute_difference_as_percent_of_the_mean_size": 3.8, "mean_absolute_difference_in_changes_between_members_as_percent_of_their_mean_size": 6.8}, "RPBE against r²SCAN+rVV10": {"on_each_member's_sign": {"agree": 4, "disagree": 0}, "on_each_pair's_order": {"agree": 6, "disagree": 0}, "mean_difference": 0.035, "mean_absolute_difference_as_percent_of_the_mean_size": 4.9, "mean_absolute_difference_in_changes_between_members_as_percent_of_their_mean_size": 8.8}}}, {"quantity": "the saddle's energy from the gas, in eV", "methods_and_checks": ["Plane-wave PAW DFT on slabs in the DFT code, with no zero-point terms. A learned potential proposed the structures, r²SCAN+rVV10 converged them, and any other method is a single point on those. This sort of step missed our check against measurements. Against 10 barriers from the gas to the dissociation of H₂, CH₄ and NH₃ on elemental metals, derived from experiments, r²SCAN+rVV10 was off by 0.34 eV on average (55% of their mean size), and too low in 9. Of 24 differences over 0.3 eV between those cases, r²SCAN+rVV10 had the right sign in 24, and was off by 0.26 eV (35%) on average. Most of the references are for a rigid face, where ours relaxes. That of H₂ on Ru is on the way in from the gas, where ours is a later saddle. No precursor was checked. RPBE has no dispersion term, so can put a state that dispersion binds, as it does a large adsorbed molecule, far too high. The methods' agreement is therefore also counted without it."], "members": [{"member": "H₂", "r²SCAN+rVV10": -0.53, "rev-vdW-DF2": -0.33, "RPBE": -0.13}, {"member": "H₂O", "r²SCAN+rVV10": 0.07, "rev-vdW-DF2": 0.16, "RPBE": 0.62}, {"member": "NH₃", "r²SCAN+rVV10": -0.06, "rev-vdW-DF2": 0.06, "RPBE": 0.67}, {"member": "N₂H₄", "r²SCAN+rVV10": -0.89, "rev-vdW-DF2": -0.73, "RPBE": 0.16}], "agreement": {"margin": 0.03, "all methods but RPBE": {"on_each_member's_sign": {"agree": 3, "disagree": 1}, "on_each_pair's_order": {"agree": 6, "disagree": 0}}, "all methods": {"on_each_member's_sign": {"agree": 2, "disagree": 2}, "on_each_pair's_order": {"agree": 4, "disagree": 2}}, "rev-vdW-DF2 against r²SCAN+rVV10": {"on_each_member's_sign": {"agree": 3, "disagree": 1}, "on_each_pair's_order": {"agree": 6, "disagree": 0}, "mean_difference": 0.143, "mean_absolute_difference_as_percent_of_the_mean_size": 36.8, "mean_absolute_difference_in_changes_between_members_as_percent_of_their_mean_size": 11.0}, "RPBE against r²SCAN+rVV10": {"on_each_member's_sign": {"agree": 2, "disagree": 2}, "on_each_pair's_order": {"agree": 4, "disagree": 2}, "mean_difference": 0.682, "mean_absolute_difference_as_percent_of_the_mean_size": 176.1, "mean_absolute_difference_in_changes_between_members_as_percent_of_their_mean_size": 63.6}}}, {"quantity": "the adsorption energy, in eV", "methods_and_checks": ["Plane-wave PAW DFT on slabs in the DFT code, with no zero-point terms. A learned potential proposed the structures, r²SCAN+rVV10 converged them, and any other method is a single point on those. This sort of step missed our check against measurements. Against 10 barriers from the gas to the dissociation of H₂, CH₄ and NH₃ on elemental metals, derived from experiments, r²SCAN+rVV10 was off by 0.34 eV on average (55% of their mean size), and too low in 9. Of 24 differences over 0.3 eV between those cases, r²SCAN+rVV10 had the right sign in 24, and was off by 0.26 eV (35%) on average. Most of the references are for a rigid face, where ours relaxes. That of H₂ on Ru is on the way in from the gas, where ours is a later saddle. No precursor was checked. RPBE has no dispersion term, so can put a state that dispersion binds, as it does a large adsorbed molecule, far too high. The methods' agreement is therefore also counted without it."], "members": [{"member": "H₂", "r²SCAN+rVV10": -0.59, "rev-vdW-DF2": -0.41, "RPBE": -0.2}, {"member": "H₂O", "r²SCAN+rVV10": -0.71, "rev-vdW-DF2": -0.58, "RPBE": -0.17}, {"member": "NH₃", "r²SCAN+rVV10": -1.23, "rev-vdW-DF2": -1.1, "RPBE": -0.61}, {"member": "N₂H₄", "r²SCAN+rVV10": -1.74, "rev-vdW-DF2": -1.55, "RPBE": -0.7}], "agreement": {"margin": 0.03, "all methods but RPBE": {"on_each_member's_sign": {"agree": 4, "disagree": 0}, "on_each_pair's_order": {"agree": 6, "disagree": 0}}, "all methods": {"on_each_member's_sign": {"agree": 4, "disagree": 0}, "on_each_pair's_order": {"agree": 5, "disagree": 0, "too_close_to_tell": 1}}, "rev-vdW-DF2 against r²SCAN+rVV10": {"on_each_member's_sign": {"agree": 4, "disagree": 0}, "on_each_pair's_order": {"agree": 6, "disagree": 0}, "mean_difference": 0.157, "mean_absolute_difference_as_percent_of_the_mean_size": 14.8, "mean_absolute_difference_in_changes_between_members_as_percent_of_their_mean_size": 5.8}, "RPBE against r²SCAN+rVV10": {"on_each_member's_sign": {"agree": 4, "disagree": 0}, "on_each_pair's_order": {"agree": 5, "disagree": 0, "too_close_to_tell": 1}, "mean_difference": 0.647, "mean_absolute_difference_as_percent_of_the_mean_size": 60.7, "mean_absolute_difference_in_changes_between_members_as_percent_of_their_mean_size": 51.1}}}, {"quantity": "the reaction energy, in eV", "methods_and_checks": ["Plane-wave PAW DFT on slabs in the DFT code, with no zero-point terms. A learned potential proposed the structures, r²SCAN+rVV10 converged them, and any other method is a single point on those. This sort of step missed our check against measurements. Against 10 barriers from the gas to the dissociation of H₂, CH₄ and NH₃ on elemental metals, derived from experiments, r²SCAN+rVV10 was off by 0.34 eV on average (55% of their mean size), and too low in 9. Of 24 differences over 0.3 eV between those cases, r²SCAN+rVV10 had the right sign in 24, and was off by 0.26 eV (35%) on average. Most of the references are for a rigid face, where ours relaxes. That of H₂ on Ru is on the way in from the gas, where ours is a later saddle. No precursor was checked. RPBE has no dispersion term, so can put a state that dispersion binds, as it does a large adsorbed molecule, far too high. The methods' agreement is therefore also counted without it."], "members": [{"member": "H₂", "r²SCAN+rVV10": -1.71, "rev-vdW-DF2": -1.41, "RPBE": -1.18}, {"member": "H₂O", "r²SCAN+rVV10": -1.79, "rev-vdW-DF2": -1.43, "RPBE": -0.73}, {"member": "NH₃", "r²SCAN+rVV10": -1.72, "rev-vdW-DF2": -1.47, "RPBE": -0.83}, {"member": "N₂H₄", "r²SCAN+rVV10": -2.94, "rev-vdW-DF2": -2.6, "RPBE": -1.6}], "agreement": {"margin": 0.03, "all methods but RPBE": {"on_each_member's_sign": {"agree": 4, "disagree": 0}, "on_each_pair's_order": {"agree": 3, "disagree": 1, "too_close_to_tell": 2}}, "all methods": {"on_each_member's_sign": {"agree": 4, "disagree": 0}, "on_each_pair's_order": {"agree": 3, "disagree": 3}}, "rev-vdW-DF2 against r²SCAN+rVV10": {"on_each_member's_sign": {"agree": 4, "disagree": 0}, "on_each_pair's_order": {"agree": 3, "disagree": 1, "too_close_to_tell": 2}, "mean_difference": 0.312, "mean_absolute_difference_as_percent_of_the_mean_size": 15.3, "mean_absolute_difference_in_changes_between_members_as_percent_of_their_mean_size": 9.8}, "RPBE against r²SCAN+rVV10": {"on_each_member's_sign": {"agree": 4, "disagree": 0}, "on_each_pair's_order": {"agree": 3, "disagree": 2, "too_close_to_tell": 1}, "mean_difference": 0.955, "mean_absolute_difference_as_percent_of_the_mean_size": 46.8, "mean_absolute_difference_in_changes_between_members_as_percent_of_their_mean_size": 69.1}}}]}